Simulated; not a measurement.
{"formula": "VCr4Al", "space_group": "F-43m", "property": "Bader charges", "method": {"name": "r²SCAN, with Bader's analysis of the density", "program": "our DFT code", "known_error": "In our tests on over 100 crystals, our DFT code's and VASP's mean charges of an element differed by 0.01 e in the median, and by about 0.3 e at most, in perchlorates, where our DFT code's match a calculation with all the electrons."}, "notes": ["A Bader charge is not an oxidation state: in a salt it's usually smaller, and in an alloy it also counts how the atoms share the space.", "Our own script averages the atoms' charges, and gives any maximum of the density on a bond between two like atoms of a non-metal or metalloid to those atoms.", "Electrons between the atoms, as in an electride, count as an atom's unless the density has a maximum there.", "The remaining notes are on the crystal's structure and ground state.", "r²SCAN puts the magnetic metals Cr, Fe and Co too low in energy beside many of their compounds, so one that has been made can seem unstable, most of all where that element is among its competing phases."], "values": {"mean_charges_e": {"V": 0.8, "Cr": -0.5, "Al": 1.2}, "mean_basin_volumes_Å3": {"V": 11.2, "Cr": 13.5, "Al": 9.0}}, "structure": {"cell": {"a": 6.675}, "sites": [["V", "4a", 0, 0, 0], ["Cr", "16e", 0.6243, 0.6243, 0.6243], ["Al", "4c", 0.25, 0.25, 0.25]], "relaxed_in": "r²SCAN", "starting_structure": "a calculated one from the Alexandria database"}, "ground_state": {"method": "r²SCAN", "program": "our DFT code", "energy_above_hull_meV_per_atom": 262, "magnetic_order": "none"}, "run_times": {"this_property": ["Our DFT code, r²SCAN single point with Bader charges (6 atoms, 11×11×11 k-mesh): 23 s on 4 vCPUs (Intel Xeon)."]}}